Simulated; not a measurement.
{"formula": "SnGe2O6", "space_group": "C2/c", "property": "Seebeck coefficient against doping and temperature", "of": {"carriers": "electrons"}, "method": {"name": "Boltzmann equation at a constant relaxation time, on HSE06's bands with spin–orbit coupling, as our own script fitted them to its levels and r²SCAN's", "program": "The DFT code and BoltzTraP2 26.3.1", "known_error": "In our only tests with gaps over 1 eV in r²SCAN, on three oxides and TiCoSb, whose gaps reach 2.2 eV, it fell short of all 14 measured coefficients, typically by a third."}, "notes": ["BoltzTraP2 interpolated the bands from 167 k-points that symmetry leaves distinct, and misses further points near the edges by about 1 meV.", "Each mass is that of one parabolic band with as many electrons and the same conductivity or Seebeck coefficient.", "The values without an axis are for grains of all orientations side by side. In so low a symmetry the axes are the conductivity's principal ones, which are found anew at each doping and temperature.", "While one sign of carrier conducts, the coefficient depends on how the relaxation time changes with energy, and not on its length. The second set of values has scattering in proportion to the density of states, which in doped crystals missed measurements by more, nearly always falling short, and sometimes had the wrong sign.", "The highest power factor is sought among the dopings of 10¹⁷ to 10²¹ per cm³ that give the coefficient the carriers' own sign, and leave the Fermi level within 0.5 eV of the gap.", "Doping only moves the Fermi level in the static crystal's bands, which is crude at 10²¹ per cm³. Phonon drag and polarons are left out, and whether the crystal can be so doped or so heated isn't calculated.", "The remaining notes are on the crystal's structure and ground state.", "The gap in r²SCAN is typically 20 to 30% too narrow, by our tests."], "caution": "Some of these results are doubtful; see the notes after them.", "structure": {"cell": {"a": 9.994, "b": 9.06, "c": 5.605, "beta": 109.53}, "sites": [["Sn", "4e", 0, 0.1014, 0.25], ["Ge", "8f", 0.1979, 0.4127, 0.2429], ["O", "8f", 0.1125, 0.07, 0.6367], ["O", "8f", 0.1306, 0.4908, 0.4617], ["O", "8f", 0.1507, 0.2291, 0.2036]], "relaxed_in": "r²SCAN", "starting_structure": "a calculated one from the Materials Project"}, "values": {"net_doping_per_cm3": [1e+18, 1e+19, 1e+20, 1e+21], "seebeck_coefficient_microvolt_per_K": {"300 K": [-359, -173, -49, null], "600 K": [-449, -255, -94, null], "900 K": [-502, -306, -131, null]}, "seebeck_coefficient_with_scattering_by_density_of_states_microvolt_per_K": {"300 K": [-310, -133, -29, null], "600 K": [-399, -209, -61, null], "900 K": [-451, -257, -90, null]}, "seebeck_coefficient_by_axis_microvolt_per_K": {"best conducting": {"300 K": [-359, -173, -49, null], "600 K": [-449, -255, -94, null], "900 K": [-502, -307, -131, null]}, "second": {"300 K": [-359, -173, -50, null], "600 K": [-449, -255, -94, null], "900 K": [-503, -307, -132, null]}, "third": {"300 K": [-358, -173, -49, null], "600 K": [-448, -254, -94, null], "900 K": [-502, -306, -130, null]}}, "conductivity_over_relaxation_time_1e18_per_ohm_m_s": {"300 K": [0.079, 0.79, 7.3, null], "600 K": [0.077, 0.76, 7.2, null], "900 K": [0.075, 0.74, 7.1, null]}, "conductivity_over_relaxation_time_by_axis_1e18_per_ohm_m_s": {"best conducting": {"300 K": [0.086, 0.85, 8.0, null], "600 K": [0.083, 0.83, 7.9, null], "900 K": [0.081, 0.8, 7.7, null]}, "second": {"300 K": [0.078, 0.78, 7.3, null], "600 K": [0.076, 0.76, 7.2, null], "900 K": [0.074, 0.73, 7.0, null]}, "third": {"300 K": [0.074, 0.73, 6.8, null], "600 K": [0.071, 0.71, 6.7, null], "900 K": [0.069, 0.68, 6.5, null]}}, "fermi_level_above_the_conduction_band_bottom_eV": {"300 K": [-0.04, 0.03, 0.21, null], "600 K": [-0.14, -0.01, 0.2, null], "900 K": [-0.26, -0.07, 0.18, null]}, "conductivity_mass_in_electron_masses": {"300 K": [0.36, 0.36, 0.38, null], "600 K": [0.37, 0.37, 0.39, null], "900 K": [0.38, 0.38, 0.4, null]}, "seebeck_mass_in_electron_masses": {"300 K": [0.35, 0.35, 0.36, null], "600 K": [0.35, 0.35, 0.36, null], "900 K": [0.36, 0.36, 0.36, null]}, "highest_power_factor_over_relaxation_time_1e10_W_per_m_K2_s": {"300 K": 2.5, "600 K": 6.8, "900 K": 12}, "doping_at_that_power_factor_per_cm3": {"300 K": 2e+19, "600 K": 5e+19, "900 K": 9e+19}, "seebeck_coefficient_at_that_power_factor_microvolt_per_K": {"300 K": -130, "600 K": -135, "900 K": -136}, "gap_of_these_bands_eV": 4.22}, "ground_state": {"method": "r²SCAN", "program": "dft", "energy_above_hull_meV_per_atom": 78, "magnetic_order": "none"}, "notes_on_the_results": {"notes": ["The bands are r²SCAN's, corrected by a fit to HSE06's own levels at 38 k-points. Near the edges the fit misses a point that is left out of it by about 7 meV, on average.", "The bands have a gap of 4.22 eV, against a gap of 3.06 eV in r²SCAN with spin–orbit coupling.", "Within 0.3 eV of their bottom, the conduction bands have minima at Γ (one valley).", "A null Seebeck coefficient at one doping is where the Fermi level would lie over 0.5 eV beyond the gap, which wasn't calculated."]}, "run_times": {"this_property": ["r²SCAN+SOC single point with band energies, 6 runs (18 atoms, 36 k-points): from 12 s (bands at 8 k-points) to 33 s (bands at 61 k-points) on 16 vCPUs (AMD EPYC), summing to 2.2 min.", "Gaussian-process model of a hybrid's correction to the bands, 3 runs: 2 to 3 s each on 4 vCPUs (AMD EPYC), summing to 8 s.", "HSE06+SOC single point with band energies, 3 runs (18 atoms, 18 k-points, light settings): from 97 s (bands at 12 k-points) to 2.1 min (bands at 9 k-points) on 16 vCPUs (AMD EPYC), summing to 5.5 min.", "BoltzTraP2, band interpolation and Boltzmann transport (18 atoms, 15 bands, 167 irreducible k-points): 11 s on 4 vCPUs (AMD EPYC).", "BoltzTraP2, band interpolation and search for valleys (18 atoms, 15 bands, 167 irreducible k-points): 6 s on 4 vCPUs (AMD EPYC).", "Together these used 2.1 vCPU-hours."]}}